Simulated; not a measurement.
{"formula": "Cu17Mg7O24", "space_group": "Pmm2", "property": "effective masses", "method": {"name": "r²SCAN without spin–orbit coupling or phonons, as the bare bands' conductivity masses, averaged over each edge's carriers at 300 K", "program": "The DFT code and BoltzTraP2 26.3.1"}, "notes": ["A carrier's mass is the harmonic mean over directions.", "The distance to the next band is the least at one k-point, among the states within 0.1 eV of the edge.", "A density-of-states mass is that of one band with both spins which would hold as many carriers.", "The moments are held in their order, which a real crystal may have lost at 300 K. Another order, even of nearly the same energy, can halve or double a heavy mass.", "The calculated cell is nearly 4 copies of a smaller one. That folds the bands, so the next band can be the same one, brought from another wavevector.", "The remaining notes are on the crystal's structure and ground state.", "r²SCAN can choose the wrong magnetic order, or give one to a crystal that really has none."], "caution": "Some of these results are doubtful; see the notes after them.", "values": {"electron_mass_mₑ": 3.8, "electron_masses_by_direction_mₑ": {"along a": 2.8, "along c": 3.2, "along b": 8.1}, "electron_density_of_states_mass_mₑ": 2.0, "effective_density_of_conduction_states_at_300_K_per_cm3": 7e+19, "distance_to_the_next_conduction_band_of_its_spin_eV": 0.39, "distance_to_the_conduction_bottom_of_the_other_spin_eV": 0.44, "hole_mass_mₑ": 2.2, "hole_masses_by_direction_mₑ": {"along c": 1.5, "along a": 2.0, "along b": 5.0}, "hole_density_of_states_mass_mₑ": 1.3, "effective_density_of_valence_states_at_300_K_per_cm3": 3.6e+19, "distance_to_the_next_valence_band_of_its_spin_eV": 0.33, "distance_to_the_valence_top_of_the_other_spin_eV": 0.41}, "structure": {"cell": {"a": 7.964, "b": 9.4, "c": 6.392}, "sites": [["Cu", "1a", 0, 0, 0], ["Cu", "2g", 0, 0.3373, 0.1069], ["Cu", "2g", 0, 0.3371, 0.601], ["Cu", "2h", 0.5, 0.3364, 0.1063], ["Cu", "2h", 0.5, 0.3365, 0.6089], ["Cu", "4i", 0.248, 0.1639, 0.7734], ["Cu", "4i", 0.2496, 0.1639, 0.2746], ["Mg", "1a", 0, 0, 0.4992], ["Mg", "1c", 0.5, 0, 0.5008], ["Mg", "1c", 0.5, 0, 1.001], ["Mg", "2f", 0.2496, 0.5, 0.879], ["Mg", "2f", 0.2507, 0.5, 0.3786], ["O", "1b", 0, 0.5, 0.424], ["O", "1b", 0, 0.5, 0.9272], ["O", "1d", 0.5, 0.5, 0.4292], ["O", "1d", 0.5, 0.5, 0.9279], ["O", "2e", 0.2416, 0, 0.9525], ["O", "2e", 0.2503, 0, 0.4521], ["O", "2g", 0, 0.1562, 0.7377], ["O", "2g", 0, 0.1585, 0.2555], ["O", "2h", 0.5, 0.1522, 0.2435], ["O", "2h", 0.5, 0.1516, 0.749], ["O", "4i", 0.2506, 0.3468, 0.6343], ["O", "4i", 0.2504, 0.3466, 0.1341]], "relaxed_in": "r²SCAN", "starting_structure": "a calculated one from the Materials Project"}, "ground_state": {"method": "r²SCAN", "program": "dft", "energy_above_hull_meV_per_atom": 45, "magnetic_order": "ferrimagnetic"}, "notes_on_the_results": {"notes": ["The gap of these bands, 0.36 eV, is well under HSE06's, 2.78, but HSE06 can overstate the gaps of such compounds, so either may be the nearer.", "The remaining notes are on the crystal's structure and ground state.", "Without a U, the gap in r²SCAN of a compound with moments on an open d shell can be several times too narrow."], "on_the_method": {"known_error": "We have no test on magnets or on bands as narrow as its electrons', whose masses depend strongly on the functional, and whose real carriers often hop as small polarons."}}, "run_times": {"this_property": ["r²SCAN single point with band energies, 8 runs (48 atoms, 80 k-points, spin-polarised): from 1.9 min (bands at 42 k-points) to 5.0 min (bands at 160 k-points) on 16 vCPUs, summing to 30 min.", "BoltzTraP2, band interpolation and Boltzmann transport (48 atoms, 8 bands, 414 irreducible k-points): 4 s on 4 vCPUs (AMD EPYC).", "Together these used 7.9 vCPU-hours."]}}